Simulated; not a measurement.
{"formula": "Cs2PBr5", "space_group": "I4mm", "property": "relaxed structure and formation energy", "method": {"name": "r²SCAN+rVV10", "program": "dft"}, "notes": ["A learned potential took the relaxation's first steps, and DFT finished it. No distortion of lower symmetry was looked for, except any that an order of spins or orbitals brings, so the crystal may be unstable against one.", "The hull is built from a list of measured and predicted phases of these elements, in the same method. Most of those were relaxed by a learned potential and then loosely by DFT, which in a few left the potential's cell as it was.", "A label such as Br1 counts that element's sites, in the structure's order.", "The formation energy is relative to bcc Cs, black P (measured enthalpies usually start from red P or else from white P, which lies higher) and solid Br₂.", "Our list of phases has no other structure of this formula, so none was compared.", "The gap of a halide in r²SCAN+rVV10 is typically 25 to 35% too narrow, by our tests."], "values": {"formation_energy_eV_per_atom": -1.22, "energy_above_hull_meV_per_atom": 36, "cohesive_energy_eV_per_atom": 2.78, "band_gap_eV": 2.5, "gap_is_direct": false, "least_direct_gap_eV": 2.76, "density_g_per_cm3": 3.88, "volume_Å3_per_atom": 37.27, "magnetic_order": "none", "dimensions_of_bonding": 3, "is_polar": true, "nearest_neighbours_Å": {"P–Br": 2.26, "Cs–Br": 3.69}, "neighbours": {"Cs": "10 Br (8 at 3.69 and 2 at 3.92 Å)", "P": "5 Br (1 at 2.26 and 4 at 2.60 Å)", "Br1": "1 P at 2.26 Å and 4 Cs at 3.92 Å", "Br2": "1 P at 2.60 Å and 4 Cs at 3.69 Å"}, "lowest_mixture_of_other_formulas": [{"formula": "Cs3P2Br9", "space_group": "P-3m1", "share_of_atoms": 0.875, "formation_energy_eV_per_atom": -1.142, "structure_is_by_analogy": true}, {"formula": "CsBr", "space_group": "Pm-3m", "share_of_atoms": 0.125, "formation_energy_eV_per_atom": -2.06, "structure_is_from": "the Materials Project"}], "energy_above_that_mixture_meV_per_atom": 36}, "structure": {"cell": {"a": 7.839, "c": 9.705}, "sites": [["Cs", "4b", 0, 0.5, 0], ["P", "2a", 0, 0, 0.234], ["Br", "2a", 0, 0, 0.001], ["Br", "8c", 0.2338, 0.2338, 0.2498]], "relaxed_in": "r²SCAN+rVV10", "before_relaxation": {"source": "a calculated one from the Alexandria database", "space_group": "I4mm", "cell": {"a": 8.184, "c": 9.969}, "sites": [["Cs", "4b", 0, 0.5, 0], ["P", "2a", 0, 0, 0.2305], ["Br", "2a", 0, 0, 0.0016], ["Br", "8c", 0.2246, 0.2246, 0.2502]]}}, "notes_on_the_results": {"notes": ["The relaxed crystal is itself among the listed phases, one from Alexandria.", "No moments survive from a start with parallel spins.", "The band gap is indirect, from the zone-boundary point k = (0.5, 0.5, 0.5) to the zone-boundary point k = (0.5, 0, 0.5). The least direct gap lies at the zone-boundary point k = (0.5, 0, 0.5). Here k is in the reciprocal axes of the conventional cell."], "on_the_method": {"known_error": "On compounds with a large volume per atom in our tests, it missed measured formation enthalpies by 0.06 eV per atom and volumes by 1.7% on average. Its competing phases and elements may have used any of our builds. Put on one zero, their energies agreed within 0.13 meV per atom in nine of ten, but about one magnetic run in fifty ended in another state."}}, "run_times": {"relaxation_and_ground_state": ["The learned potential PET-MAD, first guess at the structure, which DFT may not use (8 atoms): 10 s on 4 vCPUs (Intel Xeon).", "r²SCAN+rVV10 single point (8 atoms, 3×3×3 k-mesh, spin-polarised): 17 s on 4 vCPUs (Intel Xeon).", "r²SCAN+rVV10 relaxation (8 atoms, 3×3×3 k-mesh, 8 steps): 30 s on 4 vCPUs (Intel Xeon).", "r²SCAN+rVV10 relaxation (8 atoms, 5×5×5 k-mesh, 5 steps): 9 s on 16 vCPUs (Intel Xeon).", "r²SCAN+rVV10 single point with band energies, 2 runs (8 atoms, 3×3×3 k-mesh): 19 s (bands at 28 k-points) and 22 s (bands at 39 k-points) on 4 vCPUs (Intel Xeon).", "Together these used 8.9 vCPU-minutes."]}}